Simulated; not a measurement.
{"formula": "LiThPt2Ga2", "space_group": "P-3m1", "property": "orbital make-up of the electronic states", "method": {"name": "r²SCAN, with Löwdin's projections of the states", "program": "our DFT code", "known_error": "In our tests on 61 crystals, our DFT code and VASP agreed within 0.05 eV on a centre and 1 point on a share nine times in ten, but another choice of orbitals often changes a share by 10 to 60% of itself, and typically moves a centre by 0.1 eV, or by 0.3 for an early metal's d and 0.7 for a metal's p."}, "notes": ["Our DFT code projects the states on free atoms' orbitals, made orthogonal by Löwdin's method, and our own script averages over energy, so counts and shares are approximate.", "A shell's centre is the mean energy of the middle 80% of its filled states, over all its element's atoms, and its marks are the means around their 10% and 90% points. Its count includes its share of the bonds, so a formally empty shell has one too.", "Energies are from the Fermi level, and states are counted down to −12 eV, or −17 for Th 6d, Ga 4s and Ga 4p. A shell may have gaps between its marks, so its centre is a mean and needn't be a level. Weight in a distant band can pull a mark far out, and the centre too.", "Densities of states are of both spins, and are converged to about 5%, except beside narrow peaks and in dips. Those at the Fermi level are averaged over about 0.1 eV, so beside a steep edge they take in its tail.", "The rest of the states lies in shells that aren't named, such as most elements' outer s, or in no orbital, as between the atoms. Most metals' empty p shells aren't projected on, so their neighbours' counts and shares take in part of that weight.", "The d shell of Th is wide enough to take in part of the neighbours' states, so its weight in the filled states and at the Fermi level can be too high.", "The f shell of Th is empty in the free atom, so its count is mixed in from other states, and its weight in the filled states and at the Fermi level depends much on the projection.", "These states are calculated without spin–orbit coupling, which would split Pt 5d, Th 5f and Th 6d."], "values": {"filled_shells": {"Th 6d": {"electrons_per_atom": 2.6, "centre_eV": -2.9, "lower_mark_eV": -6.2, "upper_mark_eV": -0.3}, "Th 5f": {"electrons_per_atom": 0.5, "centre_eV": -2.13, "lower_mark_eV": -4.5, "upper_mark_eV": -0.2}, "Pt 5d": {"electrons_per_atom": 8.9, "centre_eV": -3.84, "lower_mark_eV": -5.2, "upper_mark_eV": -2.6}, "Ga 4s": {"electrons_per_atom": 1.2, "centre_eV": -6.77, "lower_mark_eV": -9.0, "upper_mark_eV": -1.8}, "Ga 4p": {"electrons_per_atom": 2.3, "centre_eV": -3.22, "lower_mark_eV": -6.4, "upper_mark_eV": -0.3}}, "states_at_the_fermi_level_per_eV_per_atom": 0.5, "mean_states_per_eV_per_atom_in_ranges_from_the_fermi_level": {"−1.5 to 0 eV": 0.41, "−0.3 to 0 eV": 0.6, "0 to 0.3 eV": 0.55, "0 to 1.5 eV": 0.5}, "shares_at_the_fermi_level_percent": {"Ga 4p": 38, "Th 6d": 26, "Pt 5d": 16, "Th 5f": 7, "Ga 4s": 3, "the rest": 9}, "states_at_the_fermi_level_per_eV_per_atom_of_its_element": {"Th 6d": 0.79, "Th 5f": 0.22, "Pt 5d": 0.24, "Ga 4s": 0.041, "Ga 4p": 0.58}}, "structure": {"cell": {"a": 4.329, "c": 6.785}, "sites": [["Li", "1a", 0, 0, 0], ["Th", "1b", 0, 0, 0.5], ["Pt", "2d", "1/3", "2/3", 0.2297], ["Ga", "2d", "1/3", "2/3", 0.8385]], "relaxed_in": "r²SCAN", "starting_structure": "a calculated one from the Alexandria database"}, "ground_state": {"method": "r²SCAN", "program": "our DFT code", "energy_above_hull_meV_per_atom": 0, "magnetic_order": "none"}, "notes_on_the_results": {"notes": ["Within 1.5 eV of the Fermi level the density of states, per eV and atom and averaged over about 0.1 eV, is highest (0.73) at −0.25 eV. Within 1.5 eV of the Fermi level it is lowest (0.25) at the lower end of that range."]}, "run_times": {"this_property": ["Our DFT code, r²SCAN single point with density of states (6 atoms, 600 k-points, 3,240-point k-mesh for the density of states): 15 s on 16 vCPUs (Intel Xeon)."]}}